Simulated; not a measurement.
{"formula": "Rb3AlS3", "space_group": "C2/m", "property": "spin–orbit splittings at the band edges", "method": {"name": "r²SCAN with spin–orbit coupling", "program": "dft", "known_error": "In our tests on 11 semiconductors with no atom heavier than tellurium, r²SCAN's split-off energies were typically 5% under the measured ones (in Carrier and Wei, arXiv:cond-mat/0403409), while its gaps are usually too narrow, and its spin splittings have had only one test against measurement (Sakano et al., arXiv:1205.3005)."}, "notes": ["The bands, and so the gap, were made self-consistent with spin–orbit coupling, with no atom moved.", "The crystal has an inversion, which with time reversal keeps every level twofold, so no band's spins are split.", "Coordinates of k are in the reciprocal axes of the conventional cell.", "The remaining notes are on the crystal's structure and ground state.", "The gap in r²SCAN+rVV10 is typically 20 to 30% too narrow, by our tests."], "structure": {"cell": {"a": 8.707, "b": 13.052, "c": 7.788, "beta": 103.65}, "sites": [["Rb", "4g", 0, 0.1789, 0], ["Rb", "4h", 0, 0.2599, 0.5], ["Rb", "4i", 0.3866, 0, 0.1472], ["Al", "4i", 0.1611, 0, 0.6476], ["S", "4i", 0.1028, 0, 0.3416], ["S", "8j", 0.2141, 0.3599, 0.2284]], "relaxed_in": "r²SCAN+rVV10", "starting_structure": "a calculated one, made by putting other elements into a structure from the Materials Project or the Crystallography Open Database and relaxing it with the learned potential PET-OMat"}, "values": {"r²SCAN_gap_without_the_coupling_eV": 3.33, "r²SCAN_gap_with_the_coupling_eV": 3.33, "valence_top_at": "zone-boundary point k = (0, 1, 0)", "conduction_bottom_at": "Γ", "valence_spin_splitting_meV": 0, "valence_spin_splitting_coefficient_α_eV_Å": 0, "conduction_spin_splitting_meV": 0, "conduction_spin_splitting_coefficient_α_eV_Å": 0}, "ground_state": {"method": "r²SCAN+rVV10", "program": "dft", "energy_above_hull_meV_per_atom": 0, "magnetic_order": "none"}, "notes_on_the_results": {"notes": ["Without the coupling, neither edge is a threefold level that lies clear of the other bands, so no split-off energy is given."]}, "run_times": {"this_property": ["r²SCAN single point (14 atoms, 3×3×3 k-mesh): 9 s on 4 vCPUs (AMD EPYC).", "r²SCAN single point (14 atoms, 96 k-points): 7 s on 16 vCPUs (AMD EPYC).", "r²SCAN single point with band energies (14 atoms, 3×3×3 k-mesh, bands at 44 k-points): 8 s on 16 vCPUs (AMD EPYC).", "r²SCAN single point with band energies (14 atoms, 3×3×3 k-mesh, bands at 10 k-points): 9 s on 4 vCPUs (AMD EPYC).", "r²SCAN+SOC single point with band energies (14 atoms, 3×3×3 k-mesh, with a search for the band edges over many further k-points): 12 s on 16 vCPUs (Intel Xeon).", "Together these used 8.4 vCPU-minutes."]}}